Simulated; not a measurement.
{"formula": "BaUTeO6", "space_group": "P-31c", "property": "electric field gradients and quadrupole couplings", "method": {"name": "r²SCAN", "program": "dft", "known_error": "In our tests on 74 crystals, 83 quadrupole couplings of various elements lay typically 10% from the measured ones, and within 25% four times in five, though small ones can be far off."}, "notes": ["The gradients are for atoms at rest. Vzz is the tensor's principal value of largest size. A coupling is the size of eQVzz/h, for the isotope's tabulated quadrupole moment Q (Stone, IAEA, INDC(NDS)-0833, 2021). The gradients are calculated with harder PAW data than usual, which can change the gradients at elements other than U by about a tenth.", "Spin–orbit coupling is left out, which can move the gradients at and beside U and Te. In our tests it moved some heavy elements' by next to nothing, and Bi's in Bi₂Se₃ by over half.", "The remaining notes are on the crystal's structure and ground state.", "Where empty 5f levels set the gap, that in r²SCAN can be far narrower than a hybrid functional's, and we haven't tested it against measurement.", "With spin–orbit coupling a gap in r²SCAN is usually too narrow, so it needn't be nearer the real one than the gap without."], "structure": {"cell": {"a": 5.773, "c": 11.115}, "sites": [["Ba", "2b", 0, 0, 0], ["U", "2c", "1/3", "2/3", 0.25], ["Te", "2d", "2/3", "1/3", 0.25], ["O", "12i", 0.0078, 0.3796, 0.1498]], "relaxed_in": "r²SCAN", "starting_structure": "a calculated one from the Alexandria database"}, "values": {"sites": {"Ba": {"Vzz_1e21_V_per_m2": -3.1, "asymmetry": 0.0, "isotope": "137Ba", "quadrupole_coupling_size_MHz": 17.7, "highest_NQR_line_MHz": 8.83}, "U": {"Vzz_1e21_V_per_m2": 38.9, "asymmetry": 0.0, "Vzz_axis": "along c"}, "Te": {"Vzz_1e21_V_per_m2": -6.09, "asymmetry": 0.0}, "O": {"Vzz_1e21_V_per_m2": 5.68, "asymmetry": 0.1, "isotope": "17O", "quadrupole_coupling_size_MHz": 3.52, "highest_NQR_line_MHz": 1.05}}}, "ground_state": {"method": "r²SCAN", "program": "dft", "energy_above_hull_meV_per_atom": 148, "magnetic_order": "none"}, "run_times": {"this_property": ["r²SCAN single point with electric field gradients (18 atoms, 150 k-points, 800 eV cutoff): 77 s on 4 vCPUs (Intel Xeon)."]}}